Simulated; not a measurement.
{"formula": "Sc2Ti2SbAs", "space_group": "I4mm", "property": "magnetic moments under pressure", "method": {"name": "r²SCAN, from cells of slightly less and more volume with the shape and atoms relaxed, at 0 K", "program": "dft", "known_error": "In our tests of r²SCAN on three strongly magnetic metals, the net moment's fall with pressure was within 12% of the measured one in two of them, but three times too small in YFe₂, and in 29 crystals whose d ln m/d ln V was 1 or more, another meta-GGA found no magnetic order in half, and typically differed by a factor of two in the rest."}, "notes": ["The values leave out spin–orbit coupling.", "The remaining notes are on the crystal's structure and ground state.", "r²SCAN can give a metal moments that are too large, or that the real one lacks, and can choose the wrong order."], "caution": "The crystal's structure or ground state is in some doubt; see the notes after the results.", "values": {"log_moment_slope_with_log_volume": 2.04, "hydrostatic_bulk_modulus_GPa": 100}, "structure": {"cell": {"a": 3.936, "c": 15.083}, "sites": [["Sc", "2a", 0, 0, 0], ["Sc", "2a", 0, 0, 0.3526], ["Ti", "4b", 0, 0.5, 0.1659], ["Sb", "2a", 0, 0, 0.8053], ["As", "2a", 0, 0, 0.5385]], "relaxed_in": "r²SCAN", "starting_structure": "a calculated one from the Open Quantum Materials Database"}, "ground_state": {"method": "r²SCAN", "program": "dft", "energy_above_hull_meV_per_atom": 33, "magnetic_order": "antiferromagnetic"}, "notes_on_the_results": {"notes": ["With 2% less and more volume (steps of 0.02 in ln V), and the shape and atoms relaxed, in the same magnetic order, the pressure changes by +2.09 and −1.92 GPa, which is a bulk modulus of 100 GPa. Each 1% of volume changes a by 0.38% and c by 0.24%.", "The integral of the spin density's size, which is 0.32 μB per atom, changes by −4.00% when squeezed and by +4.16% when stretched, so d ln m/d ln V is 2.04.", "The remaining notes are on the crystal's structure and ground state.", "In its magnetic order, a distortion shifts atoms by up to 0.03 Å, which is averaged out in the structure that is given."]}, "run_times": {"this_property": ["r²SCAN relaxation in a fixed cell, 7 runs (24 atoms, 245 k-points, spin-polarised): from 4.3 min to 7.8 min (both of those: 3 steps) on 16 vCPUs (AMD EPYC), summing to 44 min."]}}